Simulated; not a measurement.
{"formula": "Ba4PtSn", "space_group": "C2/c", "property": "magnetic ground state among collinear orders", "method": {"name": "r²SCAN", "program": "dft", "known_error": "On metals with no moment on V to Ni or in an f shell in our tests, it told rightly whether a magnet has a net moment or is an antiferromagnet in 4 of 7, gave moments to 7 of 18 that have no magnetic order, and made weak magnets' moments several times too large. Its competing phases and elements may have used any of our builds. Put on one zero, their energies agreed within 0.13 meV per atom in nine of ten, but about one magnetic run in fifty ended in another state."}, "notes": ["The values with spin–orbit coupling rest on a further run, with no atom moved and the spins started along c. All the others leave it out."], "caution": "Some of these results are doubtful; see the notes after them.", "structure": {"cell": {"a": 10.513, "b": 15.455, "c": 7.751, "beta": 124.56}, "sites": [["Ba", "8f", 0.116, 0.1781, 0.088], ["Ba", "8f", 0.2203, 0.4469, 0.2868], ["Pt", "4e", 0, 0.0021, 0.25], ["Sn", "4e", 0, 0.6343, 0.25]], "relaxed_in": "r²SCAN", "starting_structure": "a calculated one from the Alexandria database"}, "values": {"magnetic_order": "ferromagnetic", "kind_of_order_is_decided_in_this_method": false, "net_moment_μB_per_formula_unit": 0.4, "magnetisation_T": 0.018, "spin_polarisation_at_fermi_level_percent": -23, "with_spin_orbit": {"net_spin_moment_μB_per_formula_unit": 0.37}, "without_it_on_the_same_k_points": {"net_spin_moment_μB_per_formula_unit": 0.43}, "list_of_orders": [{"order": "parallel spins", "energy_meV_per_magnetic_atom": 0}, {"order": "no moments", "energy_meV_per_magnetic_atom": 16.5}]}, "ground_state": {"method": "r²SCAN", "program": "dft", "energy_above_hull_meV_per_atom": 103}, "notes_on_the_results": {"notes": ["By their coarse meshes of k-points, the list's energies can be several meV off.", "The polarisation is averaged over about 0.1 eV, and is negative since it favours the minority spin.", "The magnetic order is undecided, since no order with opposed spins was tried. The values are for parallel spins. The moment lies between the atoms. DFT often gives a metal weak moments that the real one lacks, so this one's may not be real.", "This is the lowest state found from two collinear starts. The list's distances and energies, per magnetic atom, are from rougher runs with fewer k-points, on the structure relaxed from parallel spins. With the two compared states relaxed and with the full k-points, the best other state lies 13.0 meV per magnetic atom higher. Most of the moment lies outside the spheres of the atoms that count as magnetic, so these energies aren't couplings between those atoms' spins. The atoms that count as magnetic here are half of the Ba and all of the Sn."]}}